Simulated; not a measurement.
{"formula": "Ag2ZnSnTeS3", "space_group": "Cm", "property": "Seebeck coefficient against doping and temperature", "of": {"carriers": "electrons"}, "method": {"name": "Boltzmann equation at a constant relaxation time, on r²SCAN's bands with spin–orbit coupling and without rVV10", "program": "The DFT code and BoltzTraP2 26.3.1", "known_error": "In our tests on 18 doped crystals with gaps under 1 eV in r²SCAN, it missed 76 measured coefficients by 24 μV/K in the median, and nine in ten by under 100."}, "notes": ["The undoped values hang on the gap, and the coefficient above all on the assumption that electrons and holes have the same relaxation time. At 300 K they hold only for a perfect crystal, since a real one's defects can outnumber so few carriers.", "Each mass is that of one parabolic band with as many electrons and the same conductivity or Seebeck coefficient. Those are of the electrons alone, and count the undoped crystal's own among them.", "The values without an axis are for grains of all orientations side by side. In so low a symmetry the axes are the conductivity's principal ones, which are found anew at each doping and temperature.", "While one sign of carrier conducts, the coefficient depends on how the relaxation time changes with energy, and not on its length. The second set of values has scattering in proportion to the density of states, which in doped crystals missed measurements by more, nearly always falling short, and sometimes had the wrong sign.", "Doping only moves the Fermi level in the static crystal's bands, which is crude at 10²¹ per cm³. Phonon drag and polarons are left out, and whether the crystal can be so doped or so heated isn't calculated.", "The remaining notes are on the crystal's structure and ground state.", "r²SCAN+rVV10 puts Cu's and Ag's filled d levels too high, so such a compound's gap is typically 0.6 to 1.1 eV too narrow, and can close."], "caution": "Some of these results are doubtful; see the notes after them.", "values": {"net_doping_per_cm3": [1e+18, 1e+19, 1e+20, 1e+21], "seebeck_coefficient_microvolt_per_K": {"300 K": [-240, -88, -34, null], "600 K": [-216, -158, -74, null], "900 K": [-122, -166, -117, null]}, "seebeck_coefficient_with_scattering_by_density_of_states_microvolt_per_K": {"300 K": [-190, -43, 17, null], "600 K": [-225, -94, 13, null], "900 K": [-161, -120, -3, null]}, "seebeck_coefficient_by_axis_microvolt_per_K": {"best conducting": {"300 K": [-242, -90, -33, null], "600 K": [-112, -161, -75, null], "900 K": [25, -207, -122, null]}, "second": {"300 K": [-238, -86, -35, null], "600 K": [-290, -152, -76, null], "900 K": [-243, -103, -119, null]}, "third": {"300 K": [-238, -90, -34, null], "600 K": [-267, -162, -71, null], "900 K": [-210, -195, -107, null]}}, "conductivity_over_relaxation_time_1e18_per_ohm_m_s": {"300 K": [0.18, 1.6, 9.6, null], "600 K": [0.29, 1.5, 9.2, null], "900 K": [1.1, 1.7, 8.4, null]}, "conductivity_over_relaxation_time_by_axis_1e18_per_ohm_m_s": {"best conducting": {"300 K": [0.21, 1.8, 11, null], "600 K": [0.34, 1.7, 11, null], "900 K": [1.4, 1.9, 10, null]}, "second": {"300 K": [0.19, 1.6, 9.2, null], "600 K": [0.31, 1.5, 9.0, null], "900 K": [1.1, 1.8, 8.4, null]}, "third": {"300 K": [0.15, 1.3, 8.2, null], "600 K": [0.23, 1.2, 7.8, null], "900 K": [0.81, 1.3, 7.0, null]}}, "undoped_seebeck_coefficient_microvolt_per_K": {"300 K": -354, "600 K": -163, "900 K": -111}, "undoped_seebeck_coefficient_with_scattering_by_density_of_states_microvolt_per_K": {"300 K": -563, "600 K": -258, "900 K": -166}, "undoped_seebeck_coefficient_by_axis_microvolt_per_K": {"best conducting": {"300 K": -90, "600 K": 14, "900 K": 46}, "second": {"300 K": -603, "600 K": -318, "900 K": -247}, "third": {"300 K": -493, "600 K": -268, "900 K": -209}}, "undoped_conductivity_over_relaxation_time_1e18_per_ohm_m_s": {"300 K": 0.0026, "600 K": 0.22, "900 K": 1.0}, "undoped_conductivity_over_relaxation_time_by_axis_1e18_per_ohm_m_s": {"best conducting": {"300 K": 0.0034, "600 K": 0.28, "900 K": 1.4}, "second": {"300 K": 0.0025, "600 K": 0.21, "900 K": 1.0}, "third": {"300 K": 0.002, "600 K": 0.16, "900 K": 0.77}}, "undoped_carriers_of_each_sign_per_cm3": {"300 K": 1.2e+16, "600 K": 1.1e+18, "900 K": 6.8e+18}, "fermi_level_above_the_conduction_band_bottom_eV": {"300 K": [0.0, 0.11, 0.37, null], "600 K": [-0.04, 0.08, 0.35, null], "900 K": [0.0, 0.05, 0.31, null]}, "conductivity_mass_in_electron_masses": {"300 K": [0.15, 0.18, 0.29, null], "600 K": [0.18, 0.2, 0.31, null], "900 K": [0.22, 0.23, 0.33, null]}, "seebeck_mass_in_electron_masses": {"300 K": [0.13, 0.14, 0.24, null], "600 K": [0.15, 0.16, 0.28, null], "900 K": [0.18, 0.19, 0.31, null]}, "highest_power_factor_over_relaxation_time_1e10_W_per_m_K2_s": {"300 K": 2.6, "600 K": 9.3, "900 K": 19}, "doping_at_that_power_factor_per_cm3": {"300 K": 2e+20, "600 K": 3e+20, "900 K": 4e+20}, "seebeck_coefficient_at_that_power_factor_microvolt_per_K": {"300 K": -38, "600 K": -70, "900 K": -96}, "with_a_coefficient_of_at_least_100_microvolt_per_K": {"highest_power_factor_over_relaxation_time_1e10_W_per_m_K2_s": {"300 K": 1.3, "600 K": 3.9, "900 K": 18}, "doping_at_that_power_factor_per_cm3": {"300 K": 4e+18, "600 K": 3e+19, "900 K": 3e+20}, "seebeck_coefficient_at_that_power_factor_microvolt_per_K": {"300 K": -131, "600 K": -101, "900 K": -100}}, "gap_of_these_bands_eV": 0.36}, "structure": {"cell": {"a": 8.11, "b": 7.781, "c": 7.404, "beta": 123.28}, "sites": [["Ag", "4b", 0, 0.2048, 0], ["Zn", "2a", 0.4929, 0, 0.458], ["Sn", "2a", 0.9841, 0, 0.4739], ["Te", "2a", 0.3864, 0, 0.7382], ["S", "2a", 0.8362, 0, 0.6823], ["S", "4b", 0.372, 0.2468, 0.2395]], "relaxed_in": "r²SCAN+rVV10", "starting_structure": "a calculated one from the Open Quantum Materials Database"}, "ground_state": {"method": "r²SCAN+rVV10", "program": "dft", "energy_above_hull_meV_per_atom": 80, "magnetic_order": "none"}, "notes_on_the_results": {"notes": ["The undoped crystal's own electrons and holes change the coefficient by 10 μV/K or more up to 10¹⁸ per cm³ at 600 K and up to 10¹⁹ at 900 K, and the second set's often at heavier doping and lower temperature too. Those values hang on the gap, and on giving electrons and holes the same relaxation time. r²SCAN usually makes a gap too narrow. HSE06 gives these bands a gap of 0.89 eV.", "The bands have a gap of 0.36 eV, against a gap of 0.36 eV without spin–orbit coupling.", "Within 0.3 eV of their bottom, the conduction bands have minima at Γ (one valley).", "The sums count the calculated bands' states within 1.2 eV of the band edges, with BoltzTraP2's limit on the Fermi function's argument (fd._FD_XMAX) set to 60. For the second set, our script finds the mean squared velocity at each energy in bins of 0.005 meV, on up to eight randomly shifted k-meshes.", "BoltzTraP2 interpolated the bands from 507 k-points that symmetry leaves distinct, and misses further points near the edges by about 1 meV. As a check, the sums were repeated with those further points in the interpolation, with other random shifts. That changes the given tables of Seebeck coefficients and conductivities by 6% or less, with a coefficient's size taken as at least 86 μV/K and at most 500.", "A null Seebeck coefficient at one doping is where the Fermi level would lie over 0.5 eV beyond the gap, which wasn't calculated.", "The highest power factor is sought among the dopings of 10¹⁷ to 10²¹ per cm³ that give the coefficient the carriers' own sign, and leave the Fermi level within 0.5 eV of the gap. At 300, 600 and 900 K it is still rising at one of those limits. At 300, 600 and 900 K its coefficient is under 100 μV/K in size, so the carriers' own conduction of heat would leave a poor thermoelectric."]}, "run_times": {"this_property": ["r²SCAN single point, 2 runs (8 atoms): 9 s (45 k-points) and 18 s (180 k-points) on 4 vCPUs (AMD EPYC).", "r²SCAN single point with band energies (8 atoms, 128 k-points, bands at 172 k-points): 12 s on 16 vCPUs (AMD EPYC).", "r²SCAN single point with band energies (8 atoms, 128 k-points, bands at 15 k-points): 18 s on 4 vCPUs (AMD EPYC).", "r²SCAN+SOC single point with band energies, 4 runs (8 atoms, 100 k-points): from 21 s (bands at 56 k-points) to 52 s (bands at 258 k-points) on 16 vCPUs (AMD EPYC), summing to 2.3 min.", "BoltzTraP2, band interpolation and Boltzmann transport, 2 runs (8 atoms, 8 bands): 33 s (507 irreducible k-points) and 46 s (543 irreducible k-points) on 4 vCPUs (AMD EPYC).", "BoltzTraP2, band interpolation and search for valleys (8 atoms, 8 bands, 507 irreducible k-points): 17 s on 4 vCPUs (AMD EPYC).", "Together these used 50 vCPU-minutes."]}}